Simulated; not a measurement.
{"formula": "Tl3InV2F9", "space_group": "C2/m", "property": "relaxed structure and formation energy", "method": {"name": "r²SCAN+U (U = 1 eV on V)", "program": "our DFT code", "known_error": "On oxides and halides with a U in our tests, it missed measured formation enthalpies by 0.03 eV per atom and volumes by 1% on average. Its competing phases and elements may have used any of our builds. Put on one zero, their energies agreed within 0.13 meV per atom in nine of ten, but about one magnetic run in fifty ended in another state."}, "notes": ["A learned potential took the relaxation's first steps, and DFT finished it. No distortion of lower symmetry was looked for, except any that an order of spins or orbitals brings, so the crystal may be unstable against one.", "The values with spin–orbit coupling rest on a further run, with no atom moved and the spins started along c. All the others leave it out. In our tests on six compounds, our DFT code and VASP differed by 0.01 eV per atom on average in the coupling's effect on the formation energy.", "The hull is built from a list of measured and predicted phases of these elements, in the same method. Most of those were relaxed by a learned potential and then loosely by DFT, which in a few left the potential's cell as it was.", "The energies of the metals with a U, and of O₂, F₂ and Cl₂, each have a shift that is fitted to measured formation enthalpies.", "In our tests on fluorides of Cr and Co, the method favoured the metal's higher valence by about 0.2 eV per metal atom, which bears on the energy above the hull.", "The states at the Fermi level are averaged over about 0.1 eV.", "A label such as Tl1 counts that element's sites, in the structure's order.", "The formation energy is relative to hcp Tl, tetragonal In, V's fitted energy and F₂'s fitted energy.", "Our list of phases has no other structure of this formula, so none was compared.", "r²SCAN+U can choose the wrong magnetic order, or give one to a crystal that really has none.", "With a U, an order of the d orbitals can distort a crystal far more than it really does."], "caution": "Some of these results are doubtful; see the notes after them.", "values": {"formation_energy_eV_per_atom": -2.461, "energy_above_hull_meV_per_atom": 64, "band_gap_eV": 0.0, "states_at_fermi_level_per_eV_per_atom": 0.17, "unenhanced_sommerfeld_coefficient_mJ_per_K2_per_mol_of_atoms": 0.41, "density_g_per_cm3": 6.64, "volume_Å3_per_atom": 16.69, "magnetic_order": "antiferromagnetic", "kind_of_order_is_decided_in_this_method": true, "net_moment_μB_per_formula_unit": 0.0, "formation_energy_with_spin_orbit_eV_per_atom": -2.421, "band_gap_with_spin_orbit_eV": 0.0, "states_at_fermi_level_with_spin_orbit_per_eV_per_atom": 0.17, "dimensions_of_bonding": 3, "is_polar": false, "nearest_neighbours_Å": {"V–F": 1.95, "In–F": 2.55, "Tl–F": 2.89}, "neighbours": {"Tl1": "12 F at 2.89 to 3.01 Å [TlF₁₂ cuboctahedron]", "Tl2": "9 F at 2.94 to 3.15 Å [3 more F at 3.55 to 3.62 Å]", "In": "6 F (2 at 2.55 and 4 at 2.58 Å) [InF₆ octahedron, angles 75 to 105°]", "V": "6 F at 1.95 to 2.10 Å [VF₆ octahedron]", "F1 and F2": "2 V at 2.05 to 2.10 Å (180° apart) and 4 Tl at 2.96 to 3.15 Å", "F3 and F4": "1 V at 1.95 to 1.99 Å, 1 In at 2.55 to 2.58 Å (V–F–In 169 to 171°) and 3 Tl at 2.89 to 3.13 Å"}, "shortest_distances_of_other_pairs_Å": {"Tl–V": 3.63, "Tl–In": 3.72}, "lowest_mixture_of_other_formulas": [{"formula": "Tl2VF5", "space_group": "C2/c", "share_of_atoms": 0.533, "formation_energy_eV_per_atom": -2.614, "structure_is_from": "Alexandria"}, {"formula": "TlVF4", "space_group": "C2/c", "share_of_atoms": 0.4, "formation_energy_eV_per_atom": -2.828, "structure_is_by_analogy": true}, {"formula": "In", "share_of_atoms": 0.067}], "energy_above_that_mixture_meV_per_atom": 64}, "structure": {"cell": {"a": 10.489, "b": 5.921, "c": 8.064, "beta": 90.25}, "sites": [["Tl", "2a", 0, 0, 0], ["Tl", "4i", 0.3326, 0, 0.3241], ["In", "2c", 0, 0, 0.5], ["V", "4i", 0.3307, 0, 0.86], ["F", "2b", 0, 0.5, 0], ["F", "4e", 0.25, 0.25, 0], ["F", "4i", 0.1733, 0, 0.7219], ["F", "8j", 0.0974, 0.2649, 0.2805]], "relaxed_in": "r²SCAN+U (U = 1 eV on V)", "before_relaxation": {"source": "a calculated one from the Alexandria database", "space_group": "P-3m1", "cell": {"a": 6.129, "c": 8.155}, "sites": [["Tl", "1a", 0, 0, 0], ["Tl", "2d", "1/3", "2/3", 0.3264], ["In", "1b", 0, 0, 0.5], ["V", "2d", "1/3", "2/3", 0.8586], ["F", "3e", 0.5, 0, 0], ["F", "6i", 0.1792, 0.8208, 0.7171]]}}, "notes_on_the_results": {"notes": ["The crystal's relaxation began in space group P-3m1 with 15 atoms in the primitive cell, and didn't keep that symmetry.", "Through its 12 F, Tl1 shares faces with 6 Tl, 2 In and 6 V, and corners with 6 Tl. Through its 9 F, Tl2 shares faces with 3 Tl and 4 V, edges with 3 In, and corners with 9 Tl. Through its 6 F, In shares faces with 2 Tl, edges with 6 Tl, and corners with 6 V. Through its 6 F, V shares faces with 7 Tl, and corners with 3 In and 3 V (V–F–V 180°).", "Occupations of the d shells' natural orbitals, out of 1 for each spin, with U = 1 eV on V: V, majority 0.99 × 2, 0.55, 0.17, 0.15 and minority 0.14, 0.13, 0.06, 0.05 × 2.", "The electrons with a U may settle in several states, and this is the lowest that a search found in this cell. The orbitals with a U have less symmetry than the starting structure, and the atoms were free to follow.", "Any gap is under 0.05 eV. Its Fermi level lies about 0.3 eV above a gap of about 0.4 eV, with 2 electrons between them for every 30 atoms, and about 0.2 eV below a gap of about 0.8 eV, with 2 holes between them for every 30 atoms.", "With spin–orbit coupling any gap is at most 0.04 eV.", "The crystal comes out as a metal with its U, which suits insulators: a U favours moments, and an order of charges or orbitals that would open a gap can be missed."]}, "run_times": {"relaxation_and_ground_state": ["The learned potential PET-OMat, first guess at the structure, which DFT may not use (15 atoms): 14 s on 4 vCPUs (Intel Xeon).", "Our DFT code, r²SCAN+U single point, 6 runs (15 atoms, spin-polarised): from 14 s (36 k-points) to 35 s (144 k-points, light settings) on 4 vCPUs (Intel Xeon), summing to 2.6 min.", "Our DFT code, r²SCAN+U single point, 13 runs (spin-polarised, light settings): from 6 s (30 atoms, 16 k-points) to 1.7 min (30 atoms, 72 k-points) on 16 vCPUs (Intel Xeon), summing to 7.7 min.", "Our DFT code, r²SCAN+U search for the lowest filling of the orbitals, 3 runs (spin-polarised, light settings): from 55 s (30 atoms, 9 k-points) to 6.0 min (15 atoms, 18 k-points) on 4 vCPUs (Intel Xeon), summing to 11 min.", "Our DFT code, r²SCAN+U relaxation, 7 runs (spin-polarised): from 19 s (15 atoms, 450 k-points, 2 steps) to 3.7 min (30 atoms, 288 k-points, 5 steps) on 16 vCPUs (Intel Xeon), summing to 13 min.", "Our DFT code, r²SCAN+U single point (15 atoms, 144 k-points, light settings): 27 s on 4 vCPUs (Intel Xeon).", "Our DFT code, r²SCAN+U single point with band energies (30 atoms, 288 k-points, bands at 138 k-points, spin-polarised): 2.2 min on 16 vCPUs (Intel Xeon).", "Our DFT code, r²SCAN+U single point with density of states (30 atoms, 45 k-points, 360-point k-mesh for the density of states, spin-polarised): 2.1 min on 16 vCPUs (Intel Xeon).", "Our DFT code, r²SCAN+U+SOC single point with density of states (30 atoms, 45 k-points, 360-point k-mesh for the density of states): 16 min on 32 vCPUs (Intel Xeon).", "Our DFT code, r²SCAN+U+SOC single point with band energies (30 atoms, 45 k-points, bands at 13 k-points): 2.5 min on 16 vCPUs (Intel Xeon).", "Together these used 17 vCPU-hours."]}}